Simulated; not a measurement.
{"formula": "SrAu3In3", "space_group": "Pmmn", "property": "surface energy and work function", "of": {"face": "(0 0 1)", "terminations": ["2 In, with Au at 0.61 Å beneath it as cut", "Sr, with In at 0.89 Å beneath it as cut"]}, "method": {"name": "r²SCAN on a slab", "program": "dft", "known_error": "In our r²SCAN tests, work functions were 0.2 eV too low on average and up to 0.7 (37 faces of 16 crystals), and five elements' mean surface energies within 21% of measurement; compounds' are untested."}, "notes": ["The surface stress is rough: in our test on one face of a metal, it went from 0.8 to 1.9 N/m with the mesh and the thickness.", "The cut breaks 16.8 Sr–In (3.60 to 3.87 Å), 8.4 Au–In (2.72 to 2.94 Å) and 5.6 Sr–Au (3.73 Å) bonds per nm², for the two new faces together.", "The slab's two sides differ, so its energy and stress are their means, and any pair of numbers is in the order of the terminations.", "The slab is bare and stoichiometric. A learned potential (PET-OMat) chose its cut and starting positions, from which r²SCAN relaxed it, with its middle held. A reconstruction may have been missed, and no other thickness was tried.", "The values leave out spin–orbit coupling."], "structure": {"origin_choice": 2, "cell": {"a": 4.571, "b": 7.834, "c": 9.17}, "sites": [["Sr", "2a", 0.25, 0.25, 0.2276], ["Au", "2b", 0.25, 0.75, 0.4515], ["Au", "4e", 0.25, 0.0207, 0.9101], ["In", "2b", 0.25, 0.75, 0.131], ["In", "4e", 0.25, 0.0528, 0.6146]], "relaxed_in": "r²SCAN", "starting_structure": "a calculated one from the Materials Project", "slab": {"atoms": 28, "thickness_A": 18.3, "surface_cell": {"a": 4.57, "b": 7.83, "gamma": 90.0}}}, "values": {"mean_surface_energy_J_per_m2": 0.78, "work_function_eV": [4.05, 2.81], "mean_tensile_surface_stress_averaged_over_directions_N_per_m": 0.8, "outer_atoms_move_out_from_slab_middle_A": [{"In": 0.04}, {"Sr": -0.36}]}, "ground_state": {"method": "r²SCAN", "program": "dft", "energy_above_hull_meV_per_atom": 0, "magnetic_order": "none"}, "notes_on_the_results": {"notes": ["Another cut of this face gives 0.8 J/m²."]}, "run_times": {"this_property": ["The learned potential PET-OMat, first guess at the structure, which DFT may not use (14 atoms): 13 s on 4 vCPUs (AMD EPYC).", "The learned potential PET-OMat, screening and relaxations of candidate slabs, 3 runs (at most 112 atoms): from 58 s (1 face) to 8.4 min (14 faces) on 16 vCPUs (AMD EPYC), summing to 10 min.", "r²SCAN relaxation in a fixed cell (56 atoms, 12 k-points, cell with vacuum, 6 steps): 7 s on one H100 GPU.", "r²SCAN relaxation in a fixed cell (28 atoms, 40 k-points, cell with vacuum, 4 steps): 4.4 min on 4 vCPUs (Intel Xeon Platinum 8488C).", "r²SCAN relaxation in a fixed cell, 3 runs (cell with vacuum): from 35 s (28 atoms, 40 k-points, 5 steps) to 3.2 min (56 atoms, 16 k-points, 6 steps) on 16 vCPUs (Intel Xeon), summing to 5.3 min.", "r²SCAN single point, 6 runs: from 32 s (14 atoms, 648 k-points) to 4.9 min (56 atoms, 36 k-points, cell with vacuum) on 16 vCPUs (Intel Xeon), summing to 11 min.", "r²SCAN single point, 3 runs: from 59 s (14 atoms, 672 k-points) to 6.8 min (28 atoms, 84 k-points, cell with vacuum) on 4 vCPUs, summing to 14 min.", "Together these used 8.5 vCPU-hours and 7 s of an H100.", "These runs were for 5 cuts of its faces together."]}}